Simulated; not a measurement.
{"formula": "Ta3NbFe2", "space_group": "P4/mmm", "property": "orbital make-up of the electronic states", "method": {"name": "r²SCAN, with Löwdin's projections of the states", "program": "our DFT code", "known_error": "In our tests on 61 crystals, our DFT code and VASP agreed within 0.05 eV on a centre and 1 point on a share nine times in ten, but another choice of orbitals often changes a share by 10 to 60% of itself, and typically moves a centre by 0.1 eV, or by 0.3 for an early metal's d and 0.7 for a metal's p."}, "notes": ["Our DFT code projects the states on free atoms' orbitals, made orthogonal by Löwdin's method, and our own script averages over energy, so counts and shares are approximate.", "A shell's centre is the mean energy of the middle 80% of its filled states, over all its element's atoms, and its marks are the means around their 10% and 90% points. Its count includes its share of the bonds, so a formally empty shell has one too.", "Energies are from the Fermi level, and states are counted down to −12 eV, or −17 for Ta 5d and Nb 4d. A shell may have gaps between its marks, so its centre is a mean and needn't be a level. Weight in a distant band can pull a mark far out, and the centre too.", "Densities of states are of both spins, and are converged to about 5%, except beside narrow peaks and in dips. Those at the Fermi level are averaged over about 0.1 eV, so beside a steep edge they take in its tail.", "The rest of the states lies in shells that aren't named, such as most elements' outer s, or in no orbital, as between the atoms. Most metals' empty p shells aren't projected on, so their neighbours' counts and shares take in part of that weight.", "These states are calculated without spin–orbit coupling, which would split Ta 5d.", "The remaining notes are on the crystal's structure and ground state.", "r²SCAN puts the magnetic metals Cr, Fe and Co too low in energy beside many of their compounds, so one that has been made can seem unstable, most of all where that element is among its competing phases.", "r²SCAN can give a metal moments that are too large, or that the real one lacks, and can choose the wrong order."], "caution": "The crystal's structure or ground state is in some doubt; see the notes after the results.", "structure": {"cell": {"a": 3.138, "c": 9.565}, "sites": [["Ta", "1a", 0, 0, 0], ["Ta", "2g", 0, 0, 0.3159], ["Nb", "1d", 0.5, 0.5, 0.5], ["Fe", "2h", 0.5, 0.5, 0.158]], "relaxed_in": "r²SCAN", "starting_structure": "a calculated one from the Alexandria database"}, "values": {"filled_shells": {"Ta 5d": {"electrons_per_atom": 4.0, "centre_eV": -2.44, "lower_mark_eV": -4.4, "upper_mark_eV": -0.6}, "Nb 4d": {"electrons_per_atom": 4.4, "centre_eV": -2.07, "lower_mark_eV": -4.1, "upper_mark_eV": -0.5}, "Fe 3d": {"electrons_per_atom": 6.8, "centre_eV": -2.23, "lower_mark_eV": -3.9, "upper_mark_eV": -0.8}}, "states_at_the_fermi_level_per_eV_per_atom": 0.69, "mean_states_per_eV_per_atom_in_ranges_from_the_fermi_level": {"−1.5 to 0 eV": 1.1, "−0.3 to 0 eV": 0.76, "0 to 0.3 eV": 0.77, "0 to 1.5 eV": 0.74}, "shares_at_the_fermi_level_percent": {"Ta 5d": 43, "Fe 3d": 24, "Nb 4d": 17, "the rest": 16}, "states_at_the_fermi_level_per_eV_per_atom_of_its_element": {"Ta 5d": 0.6, "Nb 4d": 0.69, "Fe 3d": 0.5}}, "ground_state": {"method": "r²SCAN", "program": "our DFT code", "energy_above_hull_meV_per_atom": 72, "magnetic_order": "antiferromagnetic", "kind_of_order_is_decided_in_this_method": false}, "notes_on_the_results": {"notes": ["Within 1.5 eV of the Fermi level the density of states, per eV and atom and averaged over about 0.1 eV, is highest (1.47) at −1.30 eV. Within 1.5 eV of the Fermi level it is lowest (0.59) at +0.75 eV.", "The remaining notes are on the crystal's structure and ground state.", "The magnetic order is undecided, since the lowest states are too close to rank with confidence."]}, "run_times": {"this_property": ["Our DFT code, r²SCAN single point with density of states (12 atoms, 363 k-points, 1,764-point k-mesh for the density of states, spin-polarised): 30 s on 16 vCPUs (AMD EPYC)."]}}